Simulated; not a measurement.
{"formula": "Sc4Pt3Cu", "space_group": "R-3m", "property": "pair of antisites", "of": {"defect": "Cu and Pt on each other's sites", "charge": 0}, "method": {"name": "r²SCAN supercell, relaxed in a fixed cell", "program": "dft", "known_error": "It wasn't checked against measurement; in our tests larger cells changed it by up to 0.52 eV, and may change it by more where the two atoms aren't neighbours or leave their sites."}, "notes": ["Two nearby atoms of unlike elements, from among Cu, Pt and Sc, were exchanged in a supercell of 56 atoms that repeats every 10.4 Å, and all atoms were relaxed in the fixed cell.", "An element's sites are numbered in the order in which the structure lists them.", "The values leave out spin–orbit coupling."], "structure": {"cell": {"a": 4.622, "c": 22.712}, "sites": [["Sc", "6c", 0, 0, 0.1253], ["Sc", "6c", 0, 0, 0.3752], ["Pt", "3a", 0, 0, 0], ["Pt", "6c", 0, 0, 0.2483], ["Cu", "3b", 0, 0, 0.5]], "relaxed_in": "r²SCAN", "starting_structure": "a calculated one from the Alexandria database"}, "values": {"energy_to_exchange_two_nearby_atoms_eV": 0.06}, "ground_state": {"method": "r²SCAN", "program": "dft", "energy_above_hull_meV_per_atom": 7, "magnetic_order": "none"}, "notes_on_the_results": {"notes": ["The cheapest pair is Cu–Pt1 (4.63 Å), whose exchange takes 0.06 eV.", "The mean distance to the atoms that were nearest to each site goes from 2.83 to 2.83 Å with Pt on Cu's site (8 Sc) and from 2.84 to 2.83 Å with Cu on Pt1's site (8 Sc).", "A learned potential (PET-OMat) gave DFT its first guesses, and found no other low minimum by pushing the atoms around this pair, leaving aside any in which it goes back. Also relaxed: Cu–Pt2 (3.25 Å), at the same energy. Further pairs were relaxed only with that potential, which puts Cu–Sc1 (2.83 Å), Cu–Sc2 (2.83 Å), Pt1–Sc1 (2.85 Å) and 5 more higher, though it can misrank them."]}, "run_times": {"this_property": ["The learned potential PET-OMat, relaxations of a supercell with an antisite pair (56 atoms, 10 defect positions): 25 s on 16 vCPUs (AMD EPYC).", "r²SCAN relaxation in a fixed cell, 3 runs (56 atoms, 3×3×3 k-mesh, 4 steps): 90 s to 1.8 min each on 16 vCPUs (AMD EPYC), summing to 4.8 min.", "r²SCAN single point, 7 runs: from 35 s (8 atoms, 1,134 k-points) to 3.9 min (56 atoms, 162 k-points) on 16 vCPUs (AMD EPYC), summing to 19 min.", "r²SCAN single point (8 atoms, 189 k-points): 10 s on 4 vCPUs (Intel Xeon).", "Together these used 6.6 vCPU-hours.", "Its runs, timed or not, include those on the perfect crystal."]}}